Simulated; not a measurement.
{"formula": "Sr3Mg7Ag2", "space_group": "R-3m", "property": "orbital make-up of the electronic states", "method": {"name": "r²SCAN, with Löwdin's projections of the states", "program": "our DFT code", "known_error": "In our tests on 61 crystals, our DFT code and VASP agreed within 0.05 eV on a centre and 1 point on a share nine times in ten, but another choice of orbitals often changes a share by 10 to 60% of itself, and typically moves a centre by 0.1 eV, or by 0.3 for an early metal's d and 0.7 for a metal's p."}, "notes": ["Our DFT code projects the states on free atoms' orbitals, made orthogonal by Löwdin's method, and our own script averages over energy, so counts and shares are approximate.", "A shell's centre is the mean energy of the middle 80% of its filled states, over all its element's atoms, and its marks are the means around their 10% and 90% points. Its count includes its share of the bonds, so a formally empty shell has one too.", "Energies are from the Fermi level, and states are counted down to −12 eV. A shell may have gaps between its marks, so its centre is a mean and needn't be a level. Weight in a distant band can pull a mark far out, and the centre too.", "Densities of states are of both spins, and are converged to about 5%, except beside narrow peaks and in dips. Those at the Fermi level are averaged over about 0.1 eV, so beside a steep edge they take in its tail.", "The empty d shell of Sr is projected on for the shares, and not for the counts.", "The d shell of Sr is wide enough to take in part of the neighbours' states, so its weight at the Fermi level can be too high."], "caution": "Some of these results are doubtful; see the notes after them.", "values": {"filled_shells": {"Ag 4d": {"electrons_per_atom": 9.9, "centre_eV": -5.14, "lower_mark_eV": -5.4, "upper_mark_eV": -4.6}}, "states_at_the_fermi_level_per_eV_per_atom": 0.65, "mean_states_per_eV_per_atom_in_ranges_from_the_fermi_level": {"−1.5 to 0 eV": 0.48, "−0.3 to 0 eV": 0.66, "0 to 0.3 eV": 0.62, "0 to 1.5 eV": 0.57}, "shares_at_the_fermi_level_percent": {"Sr 4d": 45, "Ag 4d": 1, "the rest": 54}, "states_at_the_fermi_level_per_eV_per_atom_of_its_element": {"Sr 4d": 1.16, "Ag 4d": 0.031}}, "structure": {"cell": {"a": 6.304, "c": 29.152}, "sites": [["Sr", "3a", 0, 0, 0], ["Sr", "6c", 0, 0, 0.1445], ["Mg", "3b", 0, 0, 0.5], ["Mg", "18h", 0.1667, 0.8333, 0.2581], ["Ag", "6c", 0, 0, 0.3333]], "relaxed_in": "r²SCAN", "starting_structure": "a calculated one from the Alexandria database"}, "ground_state": {"method": "r²SCAN", "program": "our DFT code", "energy_above_hull_meV_per_atom": 28, "magnetic_order": "none"}, "notes_on_the_results": {"notes": ["Within 1.5 eV of the Fermi level the density of states, per eV and atom and averaged over about 0.1 eV, is highest (0.71) at −0.15 eV. Within 1.5 eV of the Fermi level it is lowest (0.31) at −1.15 eV.", "The rest of the states lies in shells that aren't named, such as most elements' outer s, or in no orbital, as between the atoms. At the Fermi level it is so large that the named shells are a poor description. Most metals' empty p shells aren't projected on, so their neighbours' counts and shares take in part of that weight."]}, "run_times": {"this_property": ["Our DFT code, r²SCAN single point with density of states, 2 runs (12 atoms, 7×7×7 k-mesh, 12×12×12 k-mesh for the density of states): 26 to 32 s each on 16 vCPUs (AMD EPYC).", "Of these, the runs added for the analysis of the shells (methods run: r²SCAN) used 6.9 vCPU-minutes.", "Of these, the runs added for the analysis of the Fermi level (methods run: r²SCAN) used 8.5 vCPU-minutes.", "A calculation may also rest on runs that weren't added for it."]}}